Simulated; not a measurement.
{"formula": "Cs3ZnF6", "space_group": "C2/m", "property": "electric field gradients and quadrupole couplings", "method": {"name": "r²SCAN", "program": "dft", "known_error": "In our tests on 74 crystals, none a known magnet or with a U, 83 quadrupole couplings lay typically 10% from the measured ones, but small ones can be far off, and in four salts with nearly degenerate d orbitals Fe's Mössbauer splittings were mostly 1.6 to 3 times too large."}, "notes": ["The gradients are for atoms at rest. Vzz is the tensor's principal value of largest size. A coupling is the size of eQVzz/h, for the isotope's tabulated quadrupole moment Q (Stone, IAEA, INDC(NDS)-0833, 2021). A site's number counts its element's sites in the structure's order.", "The gradients are those of the magnetic state, whose order, uneven filling of the orbitals or slight distortion can give a site a gradient or an asymmetry that the structure's symmetry forbids. Where it makes a site's atoms differ, the largest is given. An NQR line leaves out the hyperfine field of that order, which would split it.", "The remaining notes are on the crystal's structure and ground state.", "Without a U, r²SCAN can turn an insulating oxide or halide with moments into a metal.", "r²SCAN can give a metal moments that are too large, or that the real one lacks, and can choose the wrong order."], "caution": "The crystal's structure or ground state is in some doubt; see the notes after the results.", "values": {"sites": {"Cs1": {"Vzz_1e21_V_per_m2": -1.53, "asymmetry": 0.56, "isotope": "133Cs", "quadrupole_coupling_size_MHz": 0.127, "highest_NQR_line_MHz": 0.026}, "Cs2": {"Vzz_1e21_V_per_m2": 1.05, "asymmetry": 0.08, "isotope": "133Cs", "quadrupole_coupling_size_MHz": 0.087, "highest_NQR_line_MHz": 0.019}, "Zn": {"Vzz_1e21_V_per_m2": 0.21, "asymmetry": 0.26, "Vzz_axis": "towards a neighbouring F", "isotope": "67Zn", "quadrupole_coupling_size_MHz": 0.625, "highest_NQR_line_MHz": 0.185}, "F1": {"Vzz_1e21_V_per_m2": 11.7, "asymmetry": 0.03}, "F2": {"Vzz_1e21_V_per_m2": 11.5, "asymmetry": 0.01}}}, "structure": {"cell": {"a": 11.427, "b": 6.547, "c": 6.731, "beta": 124.96}, "sites": [["Cs", "2a", 0, 0, 0], ["Cs", "4i", 0.2457, 0, 0.743], ["Zn", "2d", 0, 0.5, 0.5], ["F", "4i", 0.2954, 0, 0.25], ["F", "8j", 0.0258, 0.2896, 0.3235]], "relaxed_in": "r²SCAN", "starting_structure": "a calculated one from the Open Quantum Materials Database"}, "ground_state": {"method": "r²SCAN", "program": "dft", "energy_above_hull_meV_per_atom": 6, "magnetic_order": "ferromagnetic", "kind_of_order_is_decided_in_this_method": false}, "notes_on_the_results": {"notes": ["At Cs1, Cs2, F1 and F2, a coarser mesh of k-points may change the gradient by up to a quarter, or by 0.04 × 10²¹ V/m² where it is small.", "The remaining notes are on the crystal's structure and ground state.", "The crystal's relaxation began in space group P-1 with 10 atoms in the primitive cell, and ended within 0.03 Å of the higher symmetry of space group C2/m.", "The magnetic order is undecided, since the lowest states are too close to rank with confidence."]}, "run_times": {"this_property": ["r²SCAN single point with electric field gradients, 2 runs (10 atoms, spin-polarised): 2.2 min (10×10×10 k-mesh) and 5.8 min (2,028 k-points) on 16 vCPUs (Intel Xeon)."]}}